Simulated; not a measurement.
{"formula": "TlNdP4O12", "space_group": "P2_1/c", "property": "Bader charges", "method": {"name": "r²SCAN, with Bader's analysis of the density", "program": "our DFT code", "known_error": "In our tests on ten compounds of lanthanides with 4f in the core, our DFT code's charge on the lanthanide was 0.03 to 0.08 e higher than VASP's, and no other element's differed by more."}, "notes": ["Sites are numbered by element in the order of the structure's list, and are given only where an element's atoms differ by 0.05 e or more.", "A Bader charge is not an oxidation state: in a salt it's usually smaller, and in an alloy it also counts how the atoms share the space.", "Our own script averages the atoms' charges, and gives any maximum of the density on a bond between two like atoms of a non-metal or metalloid to those atoms.", "The values leave out spin–orbit coupling.", "The remaining notes are on the crystal's structure and ground state.", "Nd is calculated as trivalent, with its 4f electrons held in the core, so their moment and levels are left out. Its PAW file is pslibrary's, regenerated with an added f projector that was set by agreement with VASP.", "The gap in r²SCAN is usually too narrow, but the 4f levels that are left out, above all Pr's and Tb's, can really lie inside a wide gap, and make the real one narrower still.", "With spin–orbit coupling a gap in r²SCAN is usually too narrow, so it needn't be nearer the real one than the gap without.", "The ground state's values with spin–orbit coupling are our DFT code's without it, plus the changes that VASP finds in r²SCAN, since our DFT code can't add it with our PAW files that hold 4f electrons in the core."], "caution": "The crystal's structure or ground state is in some doubt; see the notes after the results.", "values": {"mean_charges_e": {"Tl": 0.86, "Nd": 2.41, "P": 3.87, "O": -1.56}, "charges_of_unlike_sites_e": {"O1": -1.59, "O2": -1.55, "O3": -1.54, "O4": -1.61, "O5": -1.54, "O6": -1.61, "O7": -1.6, "O8": -1.55, "O9": -1.54, "O10": -1.54, "O11": -1.54, "O12": -1.55}, "mean_basin_volumes_Å3": {"Tl": 32.2, "Nd": 15.9, "P": 2.9, "O": 15.8}}, "structure": {"cell": {"a": 10.475, "b": 9.081, "c": 12.959, "beta": 125.19}, "sites": [["Tl", "4e", 0.2521, 0.0652, 0.0409], ["Nd", "4e", 0.3156, 0.7271, 0.8159], ["P", "4e", 0.0234, 0.0233, 0.2749], ["P", "4e", 0.1978, 0.6027, 0.0223], ["P", "4e", 0.3181, 0.1736, 0.359], ["P", "4e", 0.3843, 0.0978, 0.7393], ["O", "4e", 0.0395, 0.5421, 0.8973], ["O", "4e", 0.0676, 0.5889, 0.7167], ["O", "4e", 0.1358, 0.5885, 0.3074], ["O", "4e", 0.1495, 0.1546, 0.3333], ["O", "4e", 0.1601, 0.7018, 0.0926], ["O", "4e", 0.2646, 0.0519, 0.5955], ["O", "4e", 0.2727, 0.2069, 0.7513], ["O", "4e", 0.3004, 0.658, 0.9861], ["O", "4e", 0.3675, 0.0357, 0.3295], ["O", "4e", 0.4195, 0.2448, 0.4855], ["O", "4e", 0.4272, 0.5318, 0.3245], ["O", "4e", 0.4863, 0.6845, 0.7467]], "relaxed_in": "r²SCAN", "starting_structure": "a calculated one from the Materials Project"}, "ground_state": {"method": "r²SCAN", "program": "our DFT code", "energy_above_hull_meV_per_atom": 0, "magnetic_order_without_4f_moments": "none"}, "notes_on_the_results": {"notes": ["The remaining notes are on the crystal's structure and ground state.", "The ground state's band edges weren't searched for again with spin–orbit coupling, so its gap with that may be too wide."]}, "run_times": {"this_property": ["Our DFT code, r²SCAN single point with Bader charges (72 atoms, 36 k-points): 59 s on 16 vCPUs (AMD EPYC)."]}}